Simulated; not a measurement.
{"what": "Decomposition of RhF4 in the gas", "formula": "RhF4", "about": "The first step by which one uncharged molecule falls into two, in the gas, which competes with atomic layer deposition. Routes of several steps, chains of radicals, reactions between molecules and those on surfaces weren't searched, and any of them can be far faster. The molecule is a precursor, a co-reactant or a possible by-product of a cycle that deposits a conductor, and may never have been made. Formulas show which atoms are joined, and no multiple bonds.", "method": {"program": "The DFT code, in Gaussian basis sets, with all electrons and scalar relativity (X2C), but for the values that are marked as in plane waves.", "search": "The learned potential OrbMol-v2 searched each species' shapes, conformers and spins. It also ranked the breaking of every bond outside a ring, and the usual eliminations, in which an atom or group moves through a ring of up to six to another that then leaves. It sought the saddles of up to six with low products. DFT followed the loss of each ligand from a metal, and what the potential found likeliest of the rest. Retro-ene steps, those that break two bonds of a ring, and most within one alkyl group weren't searched.", "structures": "The lowest few forms of each low spin, and the saddles, were relaxed in PBE0-D3(BJ), which also gave the harmonic vibrations. That used x2c-TZVPPall on C and H, and the energies' basis on other atoms.", "energies": "Single points on those structures, each with a search for lower electronic states, in x2c-TZVPPall (quadruple zeta from K on) with added diffuse functions, and with no counterpoise correction. Open shells are unrestricted, and so is a singlet where that lowers it. Each species has the spin that is lowest in ωB97M-V, which is the main method, and a saddle has the molecule's. ωB97M(2) is a double hybrid, which can fail badly for a partly filled d shell.", "CCSD(T)": "On restricted Hartree–Fock orbitals, in x2c-TZVPPall, plus MP2's change on going to x2c-QZVPPall with added diffuse functions. Hf to Hg instead have cc-pwCVTZ-PP and cc-pwCVQZ-PP, with core potentials. The valence is correlated, with any shells just under it. It isn't extrapolated to a complete basis.", "plane_waves": "Four functionals that are used on metals' surfaces are shown for comparison, and enter no rate. They are PAW single points on the same structures and spins, with 10 Å or more between periodic images, and cutoffs centred on 510 or 570 eV. RPBE has no dispersion, and optB88-vdW is close kin to rev-vdW-DF2, so their agreement shows little.", "thermal_terms": "An ideal gas of rigid rotors with unscaled harmonic vibrations, in one conformer. The entropy of modes under about 100 cm⁻¹ is damped by Grimme's formula. All the methods share these terms, and the spin–orbit shift.", "charges_and_bond_orders": "Intrinsic charges come from the DFT code's own form of intrinsic atomic orbitals, and bond orders are Wiberg–Mayer indices in similar orbitals.", "rates": "A channel with a saddle has transition-state theory's rate, with no tunnelling. One without is a rough ceiling, as no path was calculated: the equilibrium constant, times the rate at which its products would rejoin at every collision of hard spheres 5 Å across. That ceiling and kT/h cap every channel. A barrier to rejoining, a change of spin or the need to line up can make the real rate lower by powers of ten. Each is then slowed to 100 Pa of N2 by Lindemann and Hinshelwood's formula, with strong collisions and harmonic states. They're forward rates alone, and an error of 10 kJ/mol changes one 8-fold at 300 °C. The shared entropies' error can be tenfold too, and isn't in the spread."}, "check_against_measurements": "On 30 measured transition metals' bond enthalpies (nearly all to F, Cl or methyl, and none of them to Zr or Hf), ωB97M-V is off by a mean of 18 kJ/mol (4.8%), and passes the marks that were set beforehand. Those had too few cases like this molecule's fastest channel to check it. Against 5 measured rates of silanes' and aluminium alkyls' eliminations at high pressure, the rates were off by a mean factor of 18.1 in ωB97M-V, 19.8 in PBE0-D3(BJ) and 86.0 in r²SCAN-D4. As free-energy barriers, in ωB97M-V, 8 differences between them of over 0.2 eV (0.68 on average) were 29% off, and 100% had the right sign. So ωB97M-V missed our pass mark (tenfold, with differences under 50% off and 85% right in sign). No transition metal's rate was checked, nor the slowing at low pressure.", "searched": {"starts_of_the_molecule": 50, "channels_ranked_by_the_learned_potential": 2, "saddles_sought": 0, "saddles_that_it_found": 0}, "doubts": ["Some of these results are doubtful; see the notes after them."], "channels": [{"reaction": "RhF4 → RhF3 + F", "how": "a ligand leaves the metal", "products_less_the_molecule": {"enthalpy_at_298_K_kJ_per_mol": {"ωB97M-V": 251.4, "PBE0-D3(BJ)": 269.7, "r²SCAN-D4": 327.8, "ωB97M(2)": 268.4, "CCSD(T)": 257.3}, "agreement": "They agree on its sign, and span 76 kJ/mol, or 30% of ωB97M-V's.", "the_same_in_plane_waves": {"rev-vdW-DF2": 346.2, "r²SCAN+rVV10": 333.5, "optB88-vdW": 339.1, "RPBE": 302.8}, "spin–orbit_shift_within_those_kJ_per_mol (self-consistent two-component PBE0's)": -2.7, "PBE0-D3(BJ)_entropy_at_298_K_and_1_bar_J_per_mol_K": 146}, "ceiling_on_the_forward_rate_at_300_°C": {"log10_per_s_in_100_Pa_of_N2": {"ωB97M-V": -8.1, "PBE0-D3(BJ)": -9.5, "r²SCAN-D4": -14.2, "ωB97M(2)": -9.4, "CCSD(T)": -8.6}, "in_ωB97M-V": {"at_high_pressure": {"log10_per_s": -5.2, "Arrhenius_energy_kJ_per_mol": 251, "log10_of_the_prefactor_per_s": 17.7}, "log10_of_the_share_of_10_Pa_of_this_reactant_that_this_step_alone_would_split_at_equilibrium": -5.6}}}], "these_channels_together": {"conditions": "10 Pa of the vapour in 100 Pa of N2. In ωB97M-V at 300 °C the fastest is RhF4 → RhF3 + F, which has only a ceiling. It's for single molecules, with no oligomer counted.", "fastest_of_them_at_300_°C": "the same in every method", "log10_of_the_ceiling_on_the_forward_rate_per_s": {"100 °C": {"ωB97M-V": -19.4, "PBE0-D3(BJ)": -21.8, "r²SCAN-D4": -29.3, "ωB97M(2)": -21.6, "CCSD(T)": -20.2}, "200 °C": {"ωB97M-V": -12.5, "PBE0-D3(BJ)": -14.3, "r²SCAN-D4": -20.1, "ωB97M(2)": -14.2, "CCSD(T)": -13.1}, "300 °C": {"ωB97M-V": -8.1, "PBE0-D3(BJ)": -9.5, "r²SCAN-D4": -14.2, "ωB97M(2)": -9.4, "CCSD(T)": -8.6}, "400 °C": {"ωB97M-V": -5.1, "PBE0-D3(BJ)": -6.3, "r²SCAN-D4": -10.2, "ωB97M(2)": -6.2, "CCSD(T)": -5.5}}, "spread_across_methods_in_powers_of_ten": {"100 °C": 9.9, "200 °C": 7.6, "300 °C": 6.1, "400 °C": 5.1}, "°C_at_which_the_ceiling_on_the_forward_rate_reaches_0.01_per_s": {"ωB97M-V": 550, "PBE0-D3(BJ)": 610, "r²SCAN-D4": 795, "ωB97M(2)": 605, "CCSD(T)": 570}, "°C_at_which_RhF4 → RhF3 + F_alone_would_split_1%_of_10_Pa_of_its_reactant_at_equilibrium": {"ωB97M-V": 560, "PBE0-D3(BJ)": 620, "r²SCAN-D4": "over 800", "ωB97M(2)": 615, "CCSD(T)": 575}}, "species": [{"species": "RhF4", "spin_in_ωB97M-V": "quartet", "spins_relaxed_in_DFT": ["doublet", "quartet", "sextet"], "other_low_spins'_electronic_energies_over_it_kJ_per_mol": {"broken-symmetry doublet": {"ωB97M-V": 58.8, "PBE0-D3(BJ)": 56.7, "r²SCAN-D4": 56.2, "ωB97M(2)": 57.7}}, "in_PBE0-D3(BJ)": {"ligands": [{"ligand": "F", "count": 4, "distances_Å": {"Rh–F": [1.815]}, "summed_bond_order": 0.73, "intrinsic_charge_e": -0.45}], "centre's_charge_e": {"intrinsic": 1.78, "Bader": 1.97}, "dipole_moment_D": 0.0, "highest_filled_level_eV": -10.6, "orbital_gap_eV": 4.02, "zero_point_energy_kJ_per_mol": 22.9, "entropy_at_298_K_J_per_mol_K": 330, "atoms_Å": "Rh 0.000 0.000 0.000; F 1.641 0.650 -0.425; F -1.641 -0.650 0.426; F 0.192 -1.304 -1.249; F -0.192 1.304 1.248"}}, {"species": "RhF3", "spin_in_ωB97M-V": "triplet", "spins_relaxed_in_DFT": ["singlet", "triplet", "quintet"], "other_low_spins'_electronic_energies_over_it_kJ_per_mol": {"broken-symmetry singlet": {"ωB97M-V": 34.6, "PBE0-D3(BJ)": 34.7, "r²SCAN-D4": 35.4, "ωB97M(2)": 35.2}}, "in_PBE0-D3(BJ)": {"ligands": [{"ligand": "F", "count": 2, "distances_Å": {"Rh–F": [1.81]}, "summed_bond_order": 0.74, "intrinsic_charge_e": -0.48}, {"ligand": "F", "count": 1, "distances_Å": {"Rh–F": [1.845]}, "summed_bond_order": 0.76, "intrinsic_charge_e": -0.47}], "centre's_charge_e": {"intrinsic": 1.44, "Bader": 1.58}, "atoms_Å": "Rh 0.000 0.000 0.000; F -0.374 1.532 0.889; F -0.058 -1.390 -1.158; F 1.509 -0.494 0.939"}}, {"species": "F", "spin_in_ωB97M-V": "doublet"}], "relaxed_again_in_plane_waves": {"method": "From the same search, relaxed in rev-vdW-DF2 with the spin held, and with vibrations by finite differences. Its entropy is harmonic, at 1 bar, with softer modes raised to 50 cm⁻¹.", "species": [{"species": "RhF4", "in_rev-vdW-DF2": {"spin": "quartet", "entropy_at_298_K_J_per_mol_K": 334, "wavenumbers_cm⁻¹_(imaginary_as_negative)": "79 188 240 241 262 573 632 698 698"}, "other_low_spins'_electronic_energies_over_it_kJ_per_mol": {"doublet": {"rev-vdW-DF2": 43.2, "r²SCAN+rVV10": 55.8, "optB88-vdW": 42.5, "RPBE": 43.6}}}]}, "notes_on_the_results": {"doubts": ["CCSD(T) is unsure for RhF4, whose T1 diagnostic is 0.040.", "The DFT code warned of RhF3 in CCSD(T) (reference not lowest), so that method's value is less sure."]}, "run_times": ["search over shapes, conformers and spins, with the learned potential OrbMol-v2, 2 runs (4 to 5 atoms): 29 to 38 s each on 4 vCPUs (AMD EPYC).", "rev-vdW-DF2 relaxations and vibrations in plane waves, in the DFT code (5 atoms): 3,046 s on 8 vCPUs (AMD EPYC).", "single points in four functionals in plane waves, in the DFT code, 5 runs (1 to 5 atoms): 52 to 181 s each on 8 vCPUs (AMD EPYC).", "PBE0-D3(BJ) relaxations and vibrations, in the DFT code, 3 runs (1 to 5 atoms): 5 to 3,397 s each on 4 vCPUs (AMD EPYC).", "single points in four functionals, with PBE0's charges and bond orders, in the DFT code, 5 runs (1 to 5 atoms): 7 to 266 s each on 4 vCPUs (AMD EPYC).", "survey of the ways to fall apart, with the learned potential OrbMol-v2 (5 atoms): 38 s on 4 vCPUs (AMD EPYC).", "PBE0 single points without and with spin–orbit coupling, in the DFT code, 3 runs (2 to 5 atoms): 4 to 57 s each on 4 vCPUs (AMD EPYC).", "CCSD(T) in a triple-zeta basis, and MP2 in a quadruple-zeta one, in the DFT code, 3 runs (4 to 5 atoms): 146 to 367 s each on 8 vCPUs (AMD EPYC).", "CCSD(T) in a triple-zeta basis, and MP2 in a quadruple-zeta one, in the DFT code (1 atoms): 4 s on 4 vCPUs (AMD EPYC)."]}